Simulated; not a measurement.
{"subject": "Diffusion of one Mo adatom at a close-packed step of Nb(110)", "series": ["Adatoms at a close-packed step of Nb(110), in which the adatom changes", "Mo adatoms at a close-packed step of metals' bcc (110) faces, in which the substrate's metal changes"], "substrate": "The cell has Nb₈₀ and one adatom, in 11.33 × 12.24 Å at 90°, and is 25.0 Å high. It was cut from the bcc crystal (a = 3.271 Å in PBEsol), with close-packed rows along x, and its lowest 40 atoms are held. The slab is the vicinal (5 4 1) face, whose straight steps have no kinks and lie only four or five rows apart. The clean slab was relaxed in each semilocal method, also from one random shake, which found nothing lower by over 0.02 eV. No other reconstruction was tried, whatever the real face does.", "method": {"PBEsol": "Plane-wave PAW in the DFT code, with a cutoff of 420 eV (the middle of a smooth one), 3 × 3 k-points centred on Γ, Gaussian smearing of 0.15 eV extrapolated to zero, and a dipole correction. Sites and saddles were run without spin, unless a test of each found a lower magnetic state. Each site and saddle is converged to 0.03 eV/Å on DFT's own forces, and each saddle's DFT curvature along its path is negative or nearly zero, unless a doubt says otherwise. Forces had an SCF tolerance of 1e-6 eV an atom, which is looser than the default. Each energy had the default, and the program's search for lower electronic states. In a magnetic slab that search keeps the order of the slab's moments.", "r²SCAN+rVV10": "Converged in the same way at its own lattice constant (+0.7%), with a cutoff of 450 eV. Its points began at PBEsol's, and it had no search of its own for other sites or paths.", "RPBE": "Converged in the same way at its own lattice constant (+1.8%), with a cutoff of 420 eV. Its points began at PBEsol's, and it had no search of its own for other sites or paths.", "search": "The learned potential PET-MAD-S v1.6.0 and then PET-OMAD-S v1.0.0, corrected to this case's 41 PBEsol points, proposed the structures. From 26 unlike places it found 4 sites and traced 3 paths between sites, and 2 exchanges with one surface atom, of which DFT followed the lowest if it came within about 0.6 eV of the hops. Every energy here is DFT's, but which sites a saddle joins, and the stability of each point in other directions, rest on that corrected potential.", "left_out": "The energies have no zero-point or thermal part, and no spin–orbit coupling. The cell is neutral, and the surface has no defects but those named."}, "known_errors": ["Against 5 measured barriers along steps, r²SCAN+rVV10's median error is 35% (0.27 eV), and against 10 measured Ehrlich–Schwoebel barriers it is 0.15 eV (120% of their mean size), with 0.68 eV the worst. PBEsol's are 39% and 136%, and RPBE's 30% and 98%. Always guessing the median measured value would err by 18% and 0.05 eV (44%), so both miss our marks. It was noticed afterwards that one measured descent probably counts from a trap at the step's brink. Counted so, r²SCAN+rVV10's median error falls to 0.10 eV (85%), which still misses. Real steps have kinks, at which descent can be easier. On flat faces, mostly of metals, r²SCAN+rVV10's barriers have a median error of 26% against 87 measurements, which misses our mark of 20%.", "Against 26 measured adsorption energies of metal atoms, nearly all on metals, r²SCAN+rVV10's median error is 26% (0.53 eV; always guessing the measured median gives 15%), and it binds too strongly in 21. That misses our mark of 10%.", "A harder search from other starts, begun on another potential, was made for 7 random cases of this sort (1 slower one had not ended, and may do worse). It changed none of 27 barriers by over 0.03 eV, and 1 more had a value in only one of the searches. Rearranged structures are only met by chance, and it met one over 0.1 eV below the usual search's lowest in none of those cases.", "In 4 random cases at steps, one more layer with a finer k-mesh and more vacuum changed barriers by a mean of 0.02 eV (4% of their mean size) and at most 0.05 eV, and adsorption energies by a mean of 0.01 eV (1% or less of their mean size) and at most 0.01 eV. It changed one case's Ehrlich–Schwoebel barriers by more, from +0.09 to -0.06 eV by a hop, and from -0.07 to -0.16 by exchange. Wider terraces weren't tried. "], "meanings": "An adsorption energy is from the clean slab and the free atom, and is negative where the atom binds. The terrace's hop runs along the step, between the first and second rows behind the edge's own. A barrier for descending counts from the lowest site at the brink, or from the terrace's if the brink has none. An Ehrlich–Schwoebel barrier is the descent's saddle less that of the terrace's hop. In an exchange the adatom takes the place of an atom of the edge, and pushes it out to the step's foot. Exchange on the terrace and along the foot isn't covered, though on some (100) faces it is the terrace's easier move.", "doubts": ["Some of these results are doubtful; see the notes after them."], "energies_eV": {"barrier for hopping on the terrace": {"r²SCAN+rVV10": 0.372, "RPBE": 0.346}, "barrier for hopping along the step's foot": {"PBEsol": 0.396, "r²SCAN+rVV10": 0.369, "RPBE": 0.376}, "barrier for descending by a hop": {"PBEsol": 1.64, "r²SCAN+rVV10": 1.654, "RPBE": 1.527}, "barrier for descending by exchange": {"PBEsol": 0.176, "r²SCAN+rVV10": 0.171, "RPBE": 0.254}, "adsorption energy at the step's foot": {"PBEsol": -6.377, "r²SCAN+rVV10": -5.261, "RPBE": -5.061}, "adsorption energy in the rearranged structure": {"PBEsol": -6.65}}, "agreement_between_methods": ["The barrier for hopping along the step's foot spans 0.027 eV among these 3 methods, or 7% of their mean size.", "The adsorption energy at the step's foot spans 1.316 eV among these 3 methods, or 24% of their mean size.", "Of descent by a hop and descent by exchange, descent by exchange is lower in PBEsol, r²SCAN+rVV10 and RPBE.", "They agree on the sign of each energy that more than one of them gives."], "rates_per_second": {"about": "At 25, 100, 250 and 400 °C, for crossing one copy of that saddle from the site that its barrier counts from, by transition-state theory with no tunnelling or recrossing. Every method takes PBEsol's prefactors, which treat the adatom alone, on a held slab, as a quantum harmonic oscillator. The prefactors haven't been checked against measurements, and an error of 0.1 eV in a barrier changes a rate 49-fold at 25 °C and 5.6-fold at 400 °C.", "hopping on the terrace": {"prefactor": "1.7e12, 1.7e12, 1.7e12, 1.7e12 (from vibrations of 1.7, 3.4 and 6.4 THz at the site, and 3.3 and 6.4 THz across the saddle)", "PBEsol": "1.1e6, 1.9e7, 4.9e8, 3.0e9", "r²SCAN+rVV10": "8.8e5, 1.6e7, 4.4e8, 2.8e9", "RPBE": "2.4e6, 3.6e7, 7.9e8, 4.4e9", "fastest_over_slowest": "2.8, 2.2, 1.8, 1.6"}, "hopping along the step's foot": {"prefactor": "2.0e12, 2.0e12, 2.0e12, 2.0e12 (from vibrations of 2.1, 2.7 and 6.0 THz at the site, and 2.9 and 6.1 THz across the saddle)", "PBEsol": "4.0e5, 8.9e6, 3.0e8, 2.1e9", "r²SCAN+rVV10": "1.1e6, 2.1e7, 5.5e8, 3.4e9", "RPBE": "8.7e5, 1.7e7, 4.7e8, 3.0e9", "fastest_over_slowest": "2.9, 2.3, 1.8, 1.6"}, "descending by a hop": {"prefactor": "2.1e12, 2.1e12, 2.1e12, 2.1e12 (from vibrations of 1.8, 3.8 and 6.6 THz at the site, and 3.4 and 6.4 THz across the saddle)", "PBEsol": "3.9e-16, 1.5e-10, 3.3e-4, 1.1e0", "r²SCAN+rVV10": "2.3e-16, 9.5e-11, 2.4e-4, 8.5e-1", "RPBE": "3.2e-14, 4.9e-9, 4.0e-3, 7.6e0", "fastest_over_slowest": "1.4e2, 52, 17, 8.9"}, "descending by exchange": {"prefactor": "1.7e12, 1.7e12, 1.7e12, 1.7e12 (assumed to be that for hopping on the terrace, so these rates may be tenfold off or more)", "note": "The barrier is under 3 kT from 400 °C in r²SCAN+rVV10. The motion is then no longer by separate hops, and the rate is only a scale.", "PBEsol": "1.8e9, 7.1e9, 3.4e10, 8.2e10", "r²SCAN+rVV10": "2.2e9, 8.3e9, 3.8e10, 8.9e10", "RPBE": "8.7e7, 6.3e8, 6.1e9, 2.1e10", "fastest_over_slowest": "25, 13, 6.3, 4.2"}}, "sites_and_saddles_in_PBEsol": {"terrace site": {"nearest_neighbours_A": "1 Nb at 2.39, 1 Nb at 2.42, 1 Nb at 2.70", "distance_beyond_the_edge's_row_A": -3.99, "height_over_the_edge's_row_A": 1.77, "most_displaced_atom_of_the_slab": "Nb, by 0.23 Å", "adatom's_Bader_charge_e": -0.43, "adatom's_Hirshfeld_moment_muB": 0.0, "change_in_the_work_function_eV": -0.2, "atoms_around_the_adatom_A": "Mo 0.00 0.00 0.00; Nb 1.09 0.86 -1.95; Nb -0.81 -1.77 -1.44; Nb -1.80 0.92 -1.78; Nb 2.02 -1.76 -1.32; Nb 0.12 -0.87 -3.90; Nb 0.12 3.50 -2.25"}, "saddle on the terrace": {"nearest_neighbours_A": "1 Nb at 2.34, 1 Nb at 2.37", "distance_beyond_the_edge's_row_A": -3.85, "height_over_the_edge's_row_A": 1.85, "most_displaced_atom_of_the_slab": "Nb, by 0.31 Å", "adatom's_Bader_charge_e": -0.38, "adatom's_Hirshfeld_moment_muB": 0.0, "change_in_the_work_function_eV": -0.18, "adatom's_rough_share_of_the_motion_along_the_path": 0.91, "atoms_around_the_adatom_A": "Mo 0.00 0.00 0.00; Nb -0.43 1.05 -2.05; Nb 0.58 -1.72 -1.52; Nb -2.22 -1.54 -1.42; Nb 2.36 0.91 -1.86; Nb -3.26 1.01 -1.95; Nb 3.41 -1.66 -1.45"}, "site at the brink": {"energy_over_the_terrace_site_eV": -0.242, "nearest_neighbours_A": "1 Nb at 2.30, 1 Nb at 2.44", "distance_beyond_the_edge's_row_A": -1.09, "height_over_the_edge's_row_A": 1.69, "most_displaced_atom_of_the_slab": "Nb, by 0.20 Å", "adatom's_Bader_charge_e": -0.44, "adatom's_Hirshfeld_moment_muB": 0.0, "change_in_the_work_function_eV": -0.16, "atoms_around_the_adatom_A": "Mo 0.00 0.00 0.00; Nb -0.84 -1.59 -1.44; Nb 0.98 1.09 -1.95; Nb -1.88 1.12 -1.78; Nb 2.00 -1.48 -1.35; Nb 0.07 -0.69 -3.86"}, "saddle of the descent by a hop": {"energy_over_the_terrace_site_eV": 1.398, "nearest_neighbours_A": "1 Nb at 2.26, 1 Nb at 2.27", "distance_beyond_the_edge's_row_A": 0.61, "height_over_the_edge's_row_A": 1.55, "most_displaced_atom_of_the_slab": "Nb, by 0.21 Å", "adatom's_Bader_charge_e": -0.22, "adatom's_Hirshfeld_moment_muB": 0.0, "change_in_the_work_function_eV": -0.13, "adatom's_rough_share_of_the_motion_along_the_path": 0.86, "atoms_around_the_adatom_A": "Mo 0.00 0.00 0.00; Nb 1.51 0.38 -1.63; Nb -1.48 0.30 -1.69; Nb 0.45 2.87 -1.96; Nb 0.48 -1.63 -3.32; Nb -0.41 1.06 -3.97"}, "saddle of the descent by exchange": {"energy_over_the_terrace_site_eV": -0.066, "nearest_neighbours_A": "1 Nb at 2.30, 1 Nb at 2.56, 1 Nb at 2.59, 1 Nb at 2.71", "distance_beyond_the_edge's_row_A": -0.83, "height_over_the_edge's_row_A": 1.01, "most_displaced_atom_of_the_slab": "Nb, by 1.14 Å, with its neighbours 1 Mo at 2.30, 1 Nb at 2.49, 1 Nb at 2.79 Å", "adatom's_Bader_charge_e": -0.56, "adatom's_Hirshfeld_moment_muB": 0.0, "change_in_the_work_function_eV": -0.1, "adatom's_rough_share_of_the_motion_along_the_path": 0.58}, "site at the step's foot": {"nearest_neighbours_A": "1 Nb at 2.40, 1 Nb at 2.62, 1 Nb at 2.65", "distance_beyond_the_edge's_row_A": 2.54, "height_over_the_edge's_row_A": -0.26, "most_displaced_atom_of_the_slab": "Nb, by 0.18 Å", "adatom's_Bader_charge_e": -0.53, "adatom's_Hirshfeld_moment_muB": 0.0, "change_in_the_work_function_eV": 0.02, "atoms_around_the_adatom_A": "Mo 0.00 0.00 0.00; Nb 0.86 0.68 -2.14; Nb -0.97 2.43 -0.17; Nb -0.99 -1.94 -1.51; Nb -2.04 0.64 -1.95; Nb 1.77 2.45 -0.21; Nb 1.84 -1.96 -1.49; Nb -0.12 3.30 -2.58; Nb -0.10 -1.10 -4.05"}, "saddle along the step's foot": {"energy_over_the_terrace_site_eV": -0.827, "nearest_neighbours_A": "1 Nb at 2.34, 1 Nb at 2.55, 1 Nb at 2.62", "distance_beyond_the_edge's_row_A": 2.51, "height_over_the_edge's_row_A": -0.26, "most_displaced_atom_of_the_slab": "Nb, by 0.28 Å", "adatom's_Bader_charge_e": -0.5, "adatom's_Hirshfeld_moment_muB": 0.0, "change_in_the_work_function_eV": 0.04, "adatom's_rough_share_of_the_motion_along_the_path": 0.9, "atoms_around_the_adatom_A": "Mo 0.00 0.00 0.00; Nb -0.30 0.70 -2.22; Nb 0.63 2.47 -0.13; Nb 0.73 -2.02 -1.50; Nb 2.51 0.60 -1.87; Nb -2.06 -2.00 -1.47; Nb -2.13 2.48 -0.20; Nb -3.13 0.61 -1.95"}, "rearranged structure": {"energy_over_the_terrace_site_eV": -1.496, "nearest_neighbours_A": "1 Nb at 2.54, 1 Nb at 2.60, 1 Nb at 2.72, 2 Nb at 2.73, 1 Nb at 2.82", "distance_beyond_the_edge's_row_A": 0.05, "height_over_the_edge's_row_A": -0.05, "most_displaced_atom_of_the_slab": "Nb, by 2.61 Å, with its neighbours 1 Mo at 2.54, 1 Nb at 2.54, 1 Nb at 2.77, 1 Nb at 2.86 Å", "adatom's_Bader_charge_e": -0.61, "adatom's_Hirshfeld_moment_muB": 0.0, "change_in_the_work_function_eV": -0.05, "atoms_around_the_adatom_A": "Mo 0.00 0.00 0.00; Nb 0.78 -2.38 0.40; Nb 0.87 0.81 -2.31; Nb -1.05 -1.83 -1.72; Nb -0.99 2.52 -0.36; Nb 2.73 0.00 0.05; Nb -2.82 0.04 0.01; Nb -1.98 0.81 -2.33; Nb 1.86 -1.80 -1.83; Nb 1.84 2.62 -0.34"}}, "clean_surface": {"work_function_eV": {"PBEsol": 4.31, "r²SCAN+rVV10": 4.35, "RPBE": 4.05}, "largest_Hirshfeld_moment_of_an_atom_muB": {"PBEsol": 0.0, "r²SCAN+rVV10": 0.54, "RPBE": 0.13}}, "free_atom": {"moment_muB": {"PBEsol": 6.0, "r²SCAN+rVV10": 6.0, "RPBE": 6.0}}, "notes_on_the_results": {"doubts": ["The search met a structure in which the atom has gone beneath the surface, or displaced or reacted with its atoms, and which is 0.27 eV lower in PBEsol. So any barriers are those of a metastable adatom, and the barrier to that structure, which wasn't calculated, may be lower.", "The clean slab is magnetic in r²SCAN+rVV10 (up to 0.54 μB on an atom) and RPBE (up to 0.13 μB on an atom), but not in PBEsol. That magnetism may be an error of the functional, which its values then carry."]}, "run_times": ["r²SCAN+rVV10 relaxation of a bulk metal in the DFT code (1 atoms): 10 s on 8 vCPUs (AMD EPYC).", "r²SCAN+rVV10 relaxation of a clean slab (80 atoms): 3,319 s on 16 vCPUs (AMD EPYC).", "PBEsol relaxation of a bulk metal in the DFT code (1 atoms): 8 s on 8 vCPUs (AMD EPYC).", "PBEsol relaxation of a clean slab, 2 runs (80 atoms): 284 to 636 s each on 16 vCPUs (AMD EPYC).", "search for sites and paths on the learned potential PET-MAD-S v1.6.0 (81 atoms): 227 s on 8 vCPUs (Intel Xeon).", "PBEsol single points that steer the search in the DFT code, 6 runs (81 atoms): 237 to 591 s each on 16 vCPUs (AMD EPYC, AMD EPYC 9755, Intel Xeon).", "search for sites and paths on the learned potential PET-OMAD-S v1.0.0, corrected to the DFT points so far, 2 runs (81 atoms): 309 to 404 s each on 8 vCPUs (AMD EPYC).", "PBEsol points that settle a minimum, and its search for lower states, in the DFT code, 4 runs (81 atoms): 551 to 1,661 s each on 16 vCPUs (Intel Xeon).", "PBEsol points that settle a saddle, and its search for lower states, in the DFT code, 4 runs (81 atoms): 692 to 1,800 s each on 16 vCPUs (AMD EPYC, Intel Xeon).", "PBEsol single point of a clean slab, with the search for lower states, in the DFT code (80 atoms): 527 s on 16 vCPUs (AMD EPYC).", "PBEsol states of a free atom in the DFT code (1 atoms): 10 s on 8 vCPUs (AMD EPYC).", "PBEsol single points for the adatom's vibrations in the DFT code, 6 runs (81 atoms): 258 to 828 s each on 16 vCPUs (AMD EPYC, AMD EPYC 9755, Intel Xeon, Intel Xeon 6975P-C).", "r²SCAN+rVV10 single point of a clean slab, with the search for lower states, in the DFT code (80 atoms): 2,177 s on 16 vCPUs (AMD EPYC).", "r²SCAN+rVV10 states of a free atom in the DFT code (1 atoms): 25 s on 8 vCPUs (AMD EPYC).", "r²SCAN+rVV10 points that settle a minimum, and its search for lower states, in the DFT code, 3 runs (81 atoms): 2,681 to 4,321 s each on 16 vCPUs (AMD EPYC, Intel Xeon).", "r²SCAN+rVV10 points that settle a saddle, and its search for lower states, in the DFT code, 4 runs (81 atoms): 2,375 to 7,885 s each on 16 vCPUs (AMD EPYC, Intel Xeon).", "RPBE relaxation of a bulk metal in the DFT code (1 atoms): 8 s on 8 vCPUs (AMD EPYC).", "RPBE relaxation of a clean slab, 2 runs (80 atoms): 337 to 969 s each on 16 vCPUs (AMD EPYC).", "RPBE single point of a clean slab, with the search for lower states, in the DFT code (80 atoms): 1,396 s on 16 vCPUs (AMD EPYC).", "RPBE states of a free atom in the DFT code (1 atoms): 9 s on 8 vCPUs (AMD EPYC).", "RPBE points that settle a minimum, and its search for lower states, in the DFT code, 3 runs (81 atoms): 1,434 to 1,603 s each on 16 vCPUs (AMD EPYC, Intel Xeon).", "RPBE points that settle a saddle, and its search for lower states, in the DFT code, 4 runs (81 atoms): 1,618 to 3,279 s each on 16 vCPUs (AMD EPYC, Intel Xeon)."]}